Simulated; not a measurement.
{"formula": "InAlF4", "space_group": "C2/c", "property": "orbital make-up of the electronic states", "method": {"name": "r²SCAN, with Löwdin's projections of the states", "program": "our DFT code", "known_error": "In our tests on 61 crystals, our DFT code and VASP agreed within 0.05 eV on a centre and 1 point on a share nine times in ten, but another choice of orbitals often changes a share by 10 to 60% of itself, and typically moves a centre by 0.1 eV, or by 0.3 for an early metal's d and 0.7 for a metal's p."}, "notes": ["Our DFT code projects the states on free atoms' orbitals, made orthogonal by Löwdin's method, and our own script averages over energy, so counts and shares are approximate.", "A shell's centre is the mean energy of the middle 80% of its filled states, over all its element's atoms, and its marks are the means around their 10% and 90% points. Its count includes its share of the bonds, so a formally empty shell has one too.", "What a shell has below the lowest energy that is counted, as in the 2s bands of N, O and F, is left out, so its count can be short.", "Energies are from the valence-band top, and states are counted down to −12 eV, or −17 for In 5s. A shell may have gaps between its marks, so its centre is a mean and needn't be a level. Weight in a distant band can pull a mark far out, and the centre too.", "The shares of the highest filled and the lowest empty state are means over any states that are degenerate with them. Those within 0.3 eV can differ, since a flatter band nearby can outweigh that state.", "The rest of the states lies in shells that aren't named, such as most elements' outer s, or in no orbital, as between the atoms.", "These states are calculated without spin–orbit coupling, which would split In 5p.", "The remaining notes are on the crystal's structure and ground state.", "The gap of a halide in r²SCAN is typically 25 to 35% too narrow, by our tests."], "structure": {"cell": {"a": 13.576, "b": 4.956, "c": 5.133, "beta": 111.31}, "sites": [["In", "4e", 0, 0.2401, 0.25], ["Al", "4c", 0.25, 0.25, 0], ["F", "8f", 0.1158, 0.3527, 0.8809], ["F", "8f", 0.219, 0.0267, 0.6956]], "relaxed_in": "r²SCAN", "starting_structure": "a calculated one from the Alexandria database"}, "values": {"filled_shells": {"In 5s": {"electrons_per_atom": 1.7, "centre_eV": -1.91, "lower_mark_eV": -6.2, "upper_mark_eV": -0.4}, "In 5p": {"electrons_per_atom": 0.6, "centre_eV": -4.33, "lower_mark_eV": -6.6, "upper_mark_eV": -1.1}, "Al 3p": {"electrons_per_atom": 0.5, "centre_eV": -6.86, "lower_mark_eV": -8.3, "upper_mark_eV": -4.6}, "F 2p": {"electrons_per_atom": 5.7, "centre_eV": -5.34, "lower_mark_eV": -7.6, "upper_mark_eV": -3.9}}, "shares_within_0.3_eV_of_the_valence_band_top_percent": {"In 5s": 85, "F 2p": 10, "In 5p": 3, "the rest": 1}, "shares_within_0.3_eV_of_the_conduction_band_bottom_percent": {"In 5p": 80, "F 2p": 8, "In 5s": 2, "Al 3p": 1, "the rest": 9}, "shares_of_the_highest_filled_state_percent": {"In 5s": 92, "F 2p": 7, "In 5p": 1, "the rest": 1}, "shares_of_the_lowest_empty_state_percent": {"In 5p": 80, "F 2p": 8, "In 5s": 1, "Al 3p": 1, "the rest": 10}}, "ground_state": {"method": "r²SCAN", "program": "our DFT code", "energy_above_hull_meV_per_atom": 22, "magnetic_order": "none"}, "run_times": {"this_property": ["Our DFT code, r²SCAN single point with density of states (12 atoms, 6×6×6 k-mesh, 12×12×12 k-mesh for the density of states): 26 s on 16 vCPUs (AMD EPYC)."]}}